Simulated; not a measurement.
{"formula": "Cs2AgCuBr4", "space_group": "Fddd", "property": "band gap", "method": {"name": "HSE06, without phonons or spin–orbit coupling, but for the values that name the coupling", "program": "dft", "known_error": "In our tests on 80 compounds of Cu or Ag, HSE06 missed the measured gap by 0.35 eV on average, and was usually too narrow."}, "notes": ["The remaining notes are on the crystal's structure and ground state.", "r²SCAN binds monovalent Cu in halides too weakly against divalent Cu and the metal, by 0.3 to 0.5 eV for each Cu atom in our tests against measurement. So it makes the real CuCl, CuBr and CuI unstable, and halides with less Cu too stable."], "structure": {"origin_choice": 2, "cell": {"a": 5.839, "b": 14.502, "c": 25.63}, "sites": [["Cs", "16g", 0.125, 0.125, 0.3026], ["Ag", "8a", 0.125, 0.125, 0.125], ["Cu", "8b", 0.125, 0.125, 0.625], ["Br", "32h", 0.1028, 0.2685, 0.8178]], "relaxed_in": "r²SCAN+rVV10", "starting_structure": "a calculated one from the Alexandria database"}, "values": {"band_gap_eV": 3.52, "gap_type": "direct", "valence_top_at": "Γ", "conduction_bottom_at": "Γ", "least_direct_gap_eV": 3.52, "band_gap_with_spin_orbit_eV": 3.5}, "ground_state": {"method": "r²SCAN+rVV10", "program": "dft", "energy_above_hull_meV_per_atom": 35, "band_gap_eV": 2.21, "magnetic_order": "none"}, "notes_on_the_results": {"notes": ["The gap with spin–orbit coupling is HSE06's, less the 0.02 eV that the coupling takes from the gap in r²SCAN on this structure."]}, "run_times": {"this_property": ["HSE06 single point with band energies (16 atoms, 24 k-points, bands at 1 k-point): 35 s on 32 vCPUs (Intel Xeon).", "r²SCAN single point, 2 runs (16 atoms): 16 s (20 k-points) and 31 s (80 k-points) on 4 vCPUs (Intel Xeon).", "r²SCAN single point with band energies (16 atoms, 20 k-points, bands at 45 k-points): 17 s on 16 vCPUs (Intel Xeon).", "r²SCAN single point with band energies (16 atoms, 20 k-points, bands at 11 k-points): 23 s on 4 vCPUs (Intel Xeon).", "r²SCAN+SOC single point with band energies (16 atoms, 20 k-points, with a search for the band edges over many further k-points): 39 s on 16 vCPUs (Intel Xeon).", "Together these used 38 vCPU-minutes.", "Of these, the runs added for a study of the band edges with spin–orbit coupling (methods run: r²SCAN, r²SCAN+SOC) used 20 vCPU-minutes.", "A calculation may also rest on runs that weren't added for it."]}}